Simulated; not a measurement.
{"formula": "LiSbS2", "space_group": "R-3", "property": "surface energy and band edges", "of": {"face": "(1 0 -1 1)", "termination": "Sb, with S at 0.19 Å beneath it as cut"}, "method": {"name": "r²SCAN on a slab, with HSE06 for the band edges that are marked so", "program": "dft", "known_error": "In our tests on ten faces, ionisation energies were on average 0.4 eV off in HSE06 and 0.8 in r²SCAN, and up to 1.1 and 1.7 too low (MgO), and seven faces' affinities 0.3 and 0.4 eV off on average, and up to 0.9 and 1.2; the surface energy is untested."}, "notes": ["The cut breaks 5.6 Li–S (2.61 to 2.64 Å) bonds per nm², besides 8.4 Sb–S (3.06 to 3.22 Å) contacts, for the two new faces together.", "The slab is bare and stoichiometric. A learned potential (PET-OMat) chose its cut and starting positions, from which r²SCAN relaxed it, with its middle held. A reconstruction may have been missed.", "The values leave out spin–orbit coupling.", "The remaining notes are on the crystal's structure and ground state.", "A real form can lie above another if it is made at high pressure or temperature. DFT can also misrank two forms, as r²SCAN puts rutile above anatase, and hcp Co above bcc.", "The gap in r²SCAN is typically 20 to 30% too narrow, by our tests."], "caution": "The crystal's structure or ground state is in some doubt; see the notes after the results.", "values": {"surface_energy_J_per_m2": 0.19, "ionisation_energy_eV": 5.44, "electron_affinity_eV": 3.88, "ionisation_energy_hse06_eV": 5.67, "electron_affinity_hse06_eV": 3.75, "gap_at_face_eV": 1.56, "tensile_surface_stress_averaged_over_directions_N_per_m": 0.0, "outer_atoms_move_out_from_slab_middle_A": {"Sb": -0.06}}, "structure": {"cell": {"a": 14.029, "c": 9.398}, "sites": [["Li", "18f", 0.0124, 0.4222, 0.1747], ["Sb", "18f", 0.0515, 0.8788, 0.8169], ["S", "18f", 0.0054, 0.5796, 0.338], ["S", "18f", 0.0477, 0.8714, 0.3168]], "relaxed_in": "r²SCAN", "starting_structure": "a calculated one from the Materials Project", "slab": {"atoms": 72, "thickness_A": 22.3, "surface_cell": {"a": 8.68, "b": 8.68, "gamma": 107.7}}}, "ground_state": {"method": "r²SCAN", "program": "dft", "energy_above_hull_meV_per_atom": 16, "magnetic_order": "none"}, "notes_on_the_results": {"notes": ["The remaining notes are on the crystal's structure and ground state.", "The crystal lies 16 meV per atom above another structure of this formula, one from our own calculations in space group Pnma."]}, "run_times": {"this_property": ["The learned potential PET-OMat, first guess at the structure, which DFT may not use (24 atoms): 11 s on 4 vCPUs (AMD EPYC).", "The learned potential PET-OMat, screening and relaxations of candidate slabs, 5 runs: from 7 s (at most 128 atoms) to 4.9 min (at most 128 atoms, 13 faces) on 16 vCPUs, summing to 16 min.", "r²SCAN relaxation in a fixed cell, 10 runs (cell with vacuum): from 16 s (48 atoms, 4 k-points, 6 steps) to 5.2 min (144 atoms, 9 k-points, 9 steps) on 16 vCPUs (AMD EPYC), summing to 14 min.", "r²SCAN single point, 16 runs: from 8 s (24 atoms, 27 k-points) to 10 min (144 atoms, 16 k-points, cell with vacuum) on 16 vCPUs, summing to 27 min.", "r²SCAN single point (24 atoms, 36 k-points): 58 s on 4 vCPUs (Intel Xeon).", "r²SCAN single point with band energies, 4 runs (cell with vacuum): from 2.8 min (144 atoms, 3 k-points, bands at 11 k-points) to 6.2 min (216 atoms, 4 k-points, bands at 14 k-points) on 16 vCPUs, summing to 16 min.", "r²SCAN single point with band energies (24 atoms, 3×3×3 k-mesh, bands at 1 k-point): 9 s on 4 vCPUs (AMD EPYC).", "HSE06 single point with band energies (24 atoms, 3×3×3 k-mesh, bands at 3 k-points): 33 s on 16 vCPUs (AMD EPYC).", "HSE06 single point, 3 runs (cell with vacuum): from 38 s (48 atoms, 4 k-points) to 3.7 min (144 atoms, 1 k-point) on 16 vCPUs (AMD EPYC), summing to 7.0 min.", "Together these used 21 vCPU-hours.", "These runs were for 5 cuts of its faces together."]}}